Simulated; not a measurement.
{"formula": "K3TlCo2F9", "space_group": "P-3m1", "property": "effective masses", "method": {"name": "r²SCAN+U without spin–orbit coupling or phonons, as the bare bands' conductivity masses, averaged over each edge's carriers at 300 K", "program": "The DFT code and BoltzTraP2 26.3.1"}, "notes": ["A carrier's mass is the harmonic mean over directions.", "The distance to the next band is the least at one k-point, among the states within 0.1 eV of the edge.", "The moments are held in their order, which a real crystal may have lost at 300 K. Another order, even of nearly the same energy, can halve or double a heavy mass.", "Values are capped at 50 mₑ. A heavier mass is only rough, and the interpolation's noise can make it far too light.", "These masses can depend strongly on the U, and with the same U two codes differed by a quarter in one of our tests. Real carriers in such a crystal may hop as small polarons, which are left out.", "The remaining notes are on the crystal's structure and ground state.", "In our tests on five chlorides and bromides, the gap in r²SCAN with a U was up to 1.5 eV too narrow. We have tested no fluoride, whose gap may be several eV too narrow.", "r²SCAN+U can choose the wrong magnetic order, or give one to a crystal that really has none."], "caution": "Some of these results are doubtful; see the notes after them.", "values": {"electron_mass_mₑ": 0.8, "electron_masses_by_direction_mₑ": {"in the ab plane": 0.56, "along c": 6.5}, "electron_density_of_states_mass_mₑ": 0.9, "effective_density_of_conduction_states_at_300_K_per_cm3": 2.1e+19, "distance_to_the_next_conduction_band_of_its_spin_eV": 3.14, "hole_mass_mₑ": 11, "hole_masses_by_direction_mₑ": {"in the ab plane": 7.2, "along c": "over 50"}, "hole_density_of_states_mass_mₑ": 11, "effective_density_of_valence_states_at_300_K_per_cm3": 9.6e+20, "distance_to_the_next_valence_band_of_its_spin_eV": 0.42}, "structure": {"cell": {"a": 5.903, "c": 7.696}, "sites": [["K", "1a", 0, 0, 0], ["K", "2d", "1/3", "2/3", 0.2919], ["Tl", "1b", 0, 0, 0.5], ["Co", "2d", "1/3", "2/3", 0.8494], ["F", "3e", 0.5, 0, 0], ["F", "6i", 0.1732, 0.8268, 0.7018]], "relaxed_in": "r²SCAN+U (U = 2.3 eV on Co)", "starting_structure": "a calculated one from the Alexandria database"}, "ground_state": {"method": "r²SCAN+U", "program": "dft", "energy_above_hull_meV_per_atom": 81, "magnetic_order": "antiferromagnetic", "kind_of_order_is_decided_in_this_method": false}, "notes_on_the_results": {"notes": ["Holes: 7.21 mₑ in the ab plane and 11000 along c, with a harmonic mean of 10.8. Their density-of-states mass, with all bands and valleys, is 11.4 mₑ. At the edge's own wavevector, the next band of its spin lies 0.54 eV lower. Among the states within 0.1 eV of the edge, that vertical distance falls to about 0.42 eV.", "The gap of these bands, 0.20 eV, is well under HSE06's, 0.98, but HSE06 can overstate the gaps of such compounds, so either may be the nearer.", "The real crystal may be a metal, without these band edges.", "The magnetic cell is twice as large as the crystal's primitive cell. That folds the bands, so the next band can be the same one, brought from another wavevector.", "The remaining notes are on the crystal's structure and ground state.", "The magnetic order is undecided, since a last start reached a state below the one that is given, and no other orders were tried there.", "Relaxed from bonds that are long and short in turn from ion to ion, which the starting structure's symmetry forbids, the crystal reaches a state with opposed spins that lies 28 meV per Co below the state that is given. That shifts atoms by up to 0.50 Å, and the gain includes any tilts or other moves that come with it. So it would distort, and the values are the undistorted crystal's.", "The ground state's band edges weren't searched for again with spin–orbit coupling, so its gap with that may be too wide."], "on_the_method": {"known_error": "We have no test on magnets or on bands as narrow as its holes', whose masses depend strongly on the functional and the U, and whose real carriers often hop as small polarons."}}, "run_times": {"this_property": ["r²SCAN+U single point with band energies, 5 runs (30 atoms, 243 k-points, spin-polarised): from 47 s (bands at 71 k-points) to 6.8 min (bands at 320 k-points) on 16 vCPUs, summing to 12 min.", "BoltzTraP2, band interpolation and Boltzmann transport (30 atoms, 6 bands, 190 irreducible k-points): 6 s on 4 vCPUs (AMD EPYC).", "Together these used 3.1 vCPU-hours."]}}